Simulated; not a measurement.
{"formula": "Pd14CuTe", "space_group": "Amm2", "property": "magnetic ground state among collinear orders", "method": {"name": "r²SCAN", "program": "dft", "known_error": "On metals with no moment on V to Ni or in an f shell in our tests, it told rightly whether a magnet has a net moment or is an antiferromagnet in 4 of 7, gave moments to 7 of 18 that have no magnetic order, and made weak magnets' moments several times too large. Its competing phases and elements may have used any of our builds. Put on one zero, their energies agreed within 0.13 meV per atom in nine of ten, but about one magnetic run in fifty ended in another state."}, "notes": ["The moments are spins alone, and a site's is that within a sphere whose radius is about 0.4 of its atom's shortest bond.", "A label such as Pd1 counts that element's sites, in the structure's order.", "The values with spin–orbit coupling rest on a further run, with no atom moved and the spins started along c. All the others leave it out."], "caution": "Some of these results are doubtful; see the notes after them.", "structure": {"cell": {"a": 9.067, "b": 5.647, "c": 9.466}, "sites": [["Pd", "2a", 0, 0, 0], ["Pd", "2a", 0, 0, 0.4971], ["Pd", "4c", 0.2435, 0, 0.6733], ["Pd", "4c", 0.2497, 0, 0.1773], ["Pd", "4d", 0, 0.2493, 0.25], ["Pd", "4e", 0.5, 0.2476, 0.6128], ["Pd", "8f", 0.2565, 0.2487, 0.4248], ["Cu", "2b", 0.5, 0, 0.3564], ["Te", "2b", 0.5, 0, 0.8598]], "relaxed_in": "r²SCAN", "starting_structure": "a calculated one from the Alexandria database"}, "values": {"magnetic_order": "ferromagnetic", "kind_of_order_is_decided_in_this_method": false, "net_moment_μB_per_formula_unit": 2.57, "magnetisation_T": 0.12, "site_moments_μB": {"Pd1": 0.33, "Pd2": 0.21, "Pd3": 0.22, "Pd4": 0.22, "Pd5": 0.32, "Pd6": 0.06, "Pd7": 0.13}, "spin_polarisation_at_fermi_level_percent": -37, "with_spin_orbit": {"sizes_of_spin_moments_μB": {"Pd": {"from": 0.06, "to": 0.27}}, "net_spin_moment_μB_per_formula_unit": 2.15}, "without_it_on_the_same_k_points": {"sizes_of_spin_moments_μB": {"Pd": {"from": 0.06, "to": 0.31}}, "net_spin_moment_μB_per_formula_unit": 2.46}, "list_of_orders": [{"order": "parallel spins", "energy_meV_per_magnetic_atom": 0}, {"order": "spins opposed in half of the Pd4–Pd4 pairs at 4.53 Å", "energy_meV_per_magnetic_atom": 1.5}, {"order": "no moments", "energy_meV_per_magnetic_atom": 2.8}]}, "ground_state": {"method": "r²SCAN", "program": "dft", "energy_above_hull_meV_per_atom": 35}, "notes_on_the_results": {"notes": ["By their coarse meshes of k-points, the list's energies can be several meV off.", "The polarisation is averaged over about 0.1 eV, and is negative since it favours the minority spin.", "The magnetic order is undecided, since the lowest states are too close to rank with confidence. One of them has opposed spins and no net moment, and the values are for another. DFT often gives a metal weak moments that the real one lacks, so this one's may not be real.", "This is the lowest state found from 57 collinear starts. The list's distances and energies, per magnetic atom, are from rougher runs with fewer k-points, on the structure relaxed from parallel spins. With the full k-points, and relaxed only where that promised a gain, the best other state lies 0.9 meV per magnetic atom higher. The atoms that count as magnetic here are 4/7 of the Pd."]}}